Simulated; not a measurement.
{"formula": "LiMnPO4", "space_group": "Pnma", "property": "Bader charges", "method": {"name": "r²SCAN+U (U = 1.7 eV on Mn), with Bader's analysis of the density", "program": "our DFT code", "known_error": "In our tests on over 100 crystals, our DFT code's and VASP's mean charges of an element differed by 0.01 e in the median, and by about 0.3 e at most, in perchlorates, where our DFT code's match a calculation with all the electrons."}, "notes": ["A Bader charge is not an oxidation state: in a salt it's usually smaller, and in an alloy it also counts how the atoms share the space.", "Our own script averages the atoms' charges, and gives any maximum of the density on a bond between two like atoms of a non-metal or metalloid to those atoms.", "The remaining notes are on the crystal's structure and ground state.", "In our tests on oxides of divalent Mn or Ni, the gap in r²SCAN with a U was mostly too narrow, by up to 1.8 eV.", "r²SCAN+U can choose the wrong magnetic order, or give one to a crystal that really has none."], "values": {"mean_charges_e": {"Li": 0.91, "Mn": 1.6, "P": 3.86, "O": -1.59}, "mean_basin_volumes_Å3": {"Li": 3.1, "Mn": 10.4, "P": 2.8, "O": 14.7}}, "structure": {"cell": {"a": 10.44, "b": 6.105, "c": 4.728}, "sites": [["Li", "4a", 0, 0, 0], ["Mn", "4c", 0.2192, 0.25, 0.47], ["P", "4c", 0.4091, 0.25, 0.9087], ["O", "4c", 0.046, 0.25, 0.7141], ["O", "4c", 0.4054, 0.25, 0.2311], ["O", "8d", 0.1603, 0.549, 0.2762]], "relaxed_in": "r²SCAN+U (U = 1.7 eV on Mn)", "starting_structure": "a measured one from the Crystallography Open Database"}, "ground_state": {"method": "r²SCAN+U", "program": "our DFT code", "energy_above_hull_meV_per_atom": 0, "magnetic_order": "antiferromagnetic"}, "run_times": {"this_property": ["Our DFT code, r²SCAN+U single point with Bader charges (28 atoms, 126 k-points, spin-polarised): 49 s on 16 vCPUs (AMD EPYC)."]}}